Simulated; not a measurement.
{"conductor": "Mo (bcc)", "boundary": "Σ3 (111)[1-10] symmetric tilt boundary", "disorientation_deg": 60.0, "guest": "Ta", "series": ["The resistance that guests add to the Σ3 (111)[1-10] symmetric tilt boundary of Mo (bcc)", "The resistance that Ta adds to conductors' grain boundaries"], "method": "Landauer transmission at zero bias between two semi-infinite perfect crystals, from plane-wave PAW DFT in our DFT code, in r²SCAN, PBEsol and LAK (the meta-GGA of Lebeda, Aschebrock and Kümmel), all on one structure. The junction's potential comes from a slab of 53 atoms, with about 15 Å or more of each crystal, k-points that span 38 Å or more, a Gaussian smearing of 0.1 eV and no search for lower electronic states. Each crystal's potential comes from a bulk run of its own. The plane waves fade out smoothly around 450 eV in r²SCAN, 300 eV in PBEsol and 570 eV in LAK. The conductance per area, G, is averaged over the electrons' energies at 300 K, with the atoms at rest, and is summed over 1,387 inequivalent k-points in r²SCAN, which the program refined. With G₁ and G₂ the perfect crystals' ballistic conductances, the specific resistance is 1/G − (1/G₁ + 1/G₂)/2, a formula that takes the arriving electrons' directions to be randomised. 1 fΩ m² is 10⁻¹⁵ Ω m². Those sizes and methods are of the cell with 5.82 guests per nm². The clean boundary has the same cutoffs, in its own repeat.", "structure_found_by": "The clean boundary is flat, ordered and at 0 K. 2,861 trials on interatomic potentials, ranked by the learned potential PET-MAD, proposed its forms. r²SCAN relaxed the best in a periodic bicrystal, whose boundaries are about 14 Å apart, and this is the lowest that ended soundly, or the simplest that ties with it. It was then set between two perfect crystals at r²SCAN's lattice, which were held at the offset of that bicrystal's grains, and r²SCAN relaxed the 19 Å between them again, in a slab with about 7 Å or more of each. At 1.45 guests per nm², a learned potential proposed the guest's sites, r²SCAN relaxed 7 of them, and the lowest sound one was taken. Each denser cell starts from that site in a smaller repeat, with no new search, so it needn't be the lowest form at its coverage, and whether it would form wasn't calculated. Every cell was relaxed as a bicrystal with guests at one of its two boundaries, whose grains could part and slide, and then between perfect crystals as the clean one was. The guests are an ordered array, and not a random one. The dilute guest had no moment over 0.1 μB, so no cell has spin.", "tests": "On 15 ordered grain boundaries in 11 conductors, 25 Å of each crystal in the slab changed the resistance by at most 0.5%. Relaxing a region about 10 Å thicker around each of those boundaries changed its resistance by at most 2%. As a second code, SIESTA with TBtrans repeated 200 of our smaller ordered boundaries in PBEsol, on the same structures and by the same formula. Of those, 95 had a guest, and 183 were drawn at random. It gave no result on 2 more. Our DFT code's whole resistance differed from SIESTA's by a median 1.3%, and by at most 20%. In seven null tests, in which the guest was the host's own atom in a shaken supercell, the resistance came within 1.5% of the clean boundary's, and our margin for a real change is twice that. Without the refined run, what the guests add in the main method moved by a median 0.2% of the clean boundary's resistance, and by at most 3%, in 51 cells of 19 cases. A null test at copper's coherent twin was then 3.6% off, so without that run the margin is 7% at a boundary that reflects under a tenth.", "lab_check": "We found no usable measurement of what a known amount of an impurity adds to a boundary's resistance. On elemental metals' clean boundaries this method missed its lab check, as in earlier studies, since real polycrystals resisted up to several times as much.", "the_dilute_site": {"about": "In r²SCAN, PBEsol and RPBE, on r²SCAN's structures, scaled to each method's lattice, at a fixed length and at 0 K. A negative energy favours the boundary over the guest's lowest site in the bulk. In 20 tests, twice the area moved such an energy by about 0.04 eV on average (3 to 6% of the mean size), and by 0.2 eV at most. The lab check above isn't of these energies.", "sort": "in place of Mo", "distance_from_the_boundary's_plane_A": 1.78, "segregation_energy_eV": {"r²SCAN": 0.02, "PBEsol": 0.03, "RPBE": 0.03}}, "by_coverage": [{"guests_per_nm2": 1.45, "guests'_spacing_along_their_rows_and_between_those_A": [8.9, 7.7], "doubts": ["Some of these results are doubtful; see the notes after them."], "results": {"r²SCAN": {"specific_resistance_fOhm_m2": 0.789, "conductance_per_fOhm_m2": 0.619, "perfect_crystal's_ballistic_conductance_per_fOhm_m2": 1.21, "percent_of_channels_reflected": 48.8, "program's_estimate_of_the_k_sum's_error_in_the_conductance_percent": 0.8}, "PBEsol": {"specific_resistance_fOhm_m2": 0.781, "conductance_per_fOhm_m2": 0.6334, "perfect_crystal's_ballistic_conductance_per_fOhm_m2": 1.25, "percent_of_channels_reflected": 49.4, "program's_estimate_of_the_k_sum's_error_in_the_conductance_percent": 0.9}, "LAK": {"specific_resistance_fOhm_m2": 0.813, "conductance_per_fOhm_m2": 0.5974, "perfect_crystal's_ballistic_conductance_per_fOhm_m2": 1.16, "percent_of_channels_reflected": 48.6, "program's_estimate_of_the_k_sum's_error_in_the_conductance_percent": 0.9}}, "clean_boundary's_specific_resistance_fOhm_m2": {"r²SCAN": 0.787, "PBEsol": 0.772, "LAK": 0.807}, "added_resistance_fOhm_m2": {"r²SCAN": 0.002, "PBEsol": 0.008, "LAK": 0.006}, "added_as_percent_of_the_clean": {"r²SCAN": 0, "PBEsol": 1, "LAK": 1}, "agreement": "The change is within our margin of 3% in every method.", "in_r²SCAN": {"guest's_neighbours_within_1.25_times_its_shortest_bonds_A": {"Mo": [2.71, 2.71, 2.72, 2.78, 2.79, 2.79, 2.9, 3.03, 3.18, 3.23, 3.23, 3.23, 3.26]}, "widening_over_the_clean_boundary_A": 0.01, "grains'_slide_from_the_start_A": 0.06, "largest_change_in_a_distance_under_3.5_A_from_the_start_A": 0.03, "guest's_Bader_charge_e": 0.67}, "notes_on_the_results": {"doubts": ["In r²SCAN and PBEsol and LAK this cell or the clean one lacks the second, refined self-consistent run, so their difference is less sure."]}}, {"guests_per_nm2": 2.91, "guests'_spacing_along_their_rows_and_between_those_A": [4.5, 7.7], "doubts": ["Some of these results are doubtful; see the notes after them."], "results": {"r²SCAN": {"specific_resistance_fOhm_m2": 0.805, "conductance_per_fOhm_m2": 0.6128, "perfect_crystal's_ballistic_conductance_per_fOhm_m2": 1.21, "percent_of_channels_reflected": 49.4, "program's_estimate_of_the_k_sum's_error_in_the_conductance_percent": 0.9}, "PBEsol": {"specific_resistance_fOhm_m2": 0.785, "conductance_per_fOhm_m2": 0.6313, "perfect_crystal's_ballistic_conductance_per_fOhm_m2": 1.25, "percent_of_channels_reflected": 49.6, "program's_estimate_of_the_k_sum's_error_in_the_conductance_percent": 0.8}, "LAK": {"specific_resistance_fOhm_m2": 0.84, "conductance_per_fOhm_m2": 0.5883, "perfect_crystal's_ballistic_conductance_per_fOhm_m2": 1.16, "percent_of_channels_reflected": 49.4, "program's_estimate_of_the_k_sum's_error_in_the_conductance_percent": 0.9}}, "clean_boundary's_specific_resistance_fOhm_m2": {"r²SCAN": 0.787, "PBEsol": 0.772, "LAK": 0.807}, "added_resistance_fOhm_m2": {"r²SCAN": 0.019, "PBEsol": 0.013, "LAK": 0.033}, "added_as_percent_of_the_clean": {"r²SCAN": 2, "PBEsol": 2, "LAK": 4}, "agreement": "The change is within our margin of 3% in some of the methods.", "in_r²SCAN": {"guest's_neighbours_within_1.25_times_its_shortest_bonds_A": {"Mo": [2.69, 2.7, 2.71, 2.77, 2.77, 2.8, 2.88, 3.02, 3.2, 3.21, 3.22, 3.23, 3.29]}, "widening_over_the_clean_boundary_A": 0.04, "grains'_slide_from_the_start_A": 0.11, "largest_change_in_a_distance_under_3.5_A_from_the_start_A": 0.1, "guest's_Bader_charge_e": 0.66}, "notes_on_the_results": {"doubts": ["In r²SCAN and PBEsol and LAK this cell or the clean one lacks the second, refined self-consistent run, so their difference is less sure."]}}, {"guests_per_nm2": 5.82, "guests'_spacing_along_their_rows_and_between_those_A": [4.5, 3.9], "doubts": ["Some of these results are doubtful; see the notes after them."], "results": {"r²SCAN": {"specific_resistance_fOhm_m2": 0.844, "conductance_per_fOhm_m2": 0.5991, "perfect_crystal's_ballistic_conductance_per_fOhm_m2": 1.21, "percent_of_channels_reflected": 50.6, "program's_estimate_of_the_k_sum's_error_in_the_conductance_percent": 0.7}, "PBEsol": {"specific_resistance_fOhm_m2": 0.808, "conductance_per_fOhm_m2": 0.6219, "perfect_crystal's_ballistic_conductance_per_fOhm_m2": 1.25, "percent_of_channels_reflected": 50.2, "program's_estimate_of_the_k_sum's_error_in_the_conductance_percent": 0.8}, "LAK": {"specific_resistance_fOhm_m2": 0.897, "conductance_per_fOhm_m2": 0.5689, "perfect_crystal's_ballistic_conductance_per_fOhm_m2": 1.16, "percent_of_channels_reflected": 51.0, "program's_estimate_of_the_k_sum's_error_in_the_conductance_percent": 0.8}}, "clean_boundary's_specific_resistance_fOhm_m2": {"r²SCAN": 0.787, "PBEsol": 0.772, "LAK": 0.807}, "added_resistance_fOhm_m2": {"r²SCAN": 0.057, "PBEsol": 0.035, "LAK": 0.09}, "added_as_percent_of_the_clean": {"r²SCAN": 7, "PBEsol": 5, "LAK": 11}, "agreement": "All 3 methods with a value have it raise the resistance, by 5% to 11%.", "in_r²SCAN": {"guest's_neighbours_within_1.25_times_its_shortest_bonds_A": {"Mo": [2.68, 2.68, 2.68, 2.76, 2.77, 2.77, 2.85, 2.99, 3.2, 3.2, 3.2, 3.24, 3.3]}, "widening_over_the_clean_boundary_A": 0.07, "grains'_slide_from_the_start_A": 0.25, "largest_change_in_a_distance_under_3.5_A_from_the_start_A": 0.14, "guest's_Bader_charge_e": 0.64}, "notes_on_the_results": {"doubts": ["The methods differ by more than twofold on what the guest adds, so its size is unsettled.", "In r²SCAN and PBEsol and LAK this cell or the clean one lacks the second, refined self-consistent run, so their difference is less sure."]}}], "the_boundary": {"about": "In r²SCAN, for the clean boundary in the periodic bicrystal. A bond joins atoms within 3.8 Å. An atom is disturbed if its neighbours lie, as a root mean square, over a tenth of the shortest bond from their places in either grain.", "lattice_constants_A": [3.151, 3.151, 3.151], "energy_J_m2": 2.026, "excess_volume_A3_per_A2": 0.26, "repeat's_area_A2": 17.2, "the_boundary's_plane_is": "no mirror or glide plane", "disturbed_atoms_per_nm2": 29.1, "net_bonds_missing_per_nm2": 23.3, "shortest_distances_A": {"bicrystal": {"Mo–Mo": 2.44}, "bulk": {"Mo–Mo": 2.73}}}, "structure_at_5.82_guests_per_nm2": {"guest's_place_among_the_atoms_between_counted_from_0": 12, "repeat_in_the_plane_A": [[4.4559, 0.0, 0.0], [2.2279, 3.8589, 0.0]], "lower_crystal": {"fills_the_heights_below_A": 4.231, "vectors_A": [[2.2279, -3.8589, 0.0], [4.4559, 0.0, 0.0], [2.2279, -1.2863, 0.9096]], "atoms_A": [["Mo", 1.094, 0.808, 6.505]]}, "atoms_between_A": [["Mo", 5.55, 3.38, 4.693], ["Mo", 3.323, 2.092, 5.588], ["Mo", 1.095, 0.804, 6.503], ["Mo", 5.551, 3.376, 7.406], ["Mo", 3.324, 2.089, 8.331], ["Mo", 1.096, 0.803, 9.236], ["Mo", 5.554, 3.359, 10.132], ["Mo", 3.324, 2.092, 11.061], ["Mo", 1.101, 0.791, 12.017], ["Mo", 5.553, 3.363, 12.678], ["Mo", 3.376, 1.821, 13.976], ["Mo", 5.648, 2.876, 15.075], ["Ta", 1.192, 0.305, 15.83], ["Mo", 3.42, 1.592, 16.843], ["Mo", 5.646, 2.884, 17.733], ["Mo", 1.193, 0.299, 18.685], ["Mo", 3.422, 1.583, 19.556], ["Mo", 5.649, 2.871, 20.494], ["Mo", 1.194, 0.297, 21.376], ["Mo", 3.422, 1.583, 22.305], ["Mo", 5.651, 2.867, 23.192]], "upper_crystal": {"fills_the_heights_above_A": 23.662, "vectors_A": [[-2.2279, 3.8589, 0.0], [-4.4559, 0.0, 0.0], [-2.2279, 1.2863, 0.9096]], "atoms_A": [["Mo", 5.651, 2.867, 20.479]]}}, "notes_on_the_results": {"doubts": ["In r²SCAN the guest hardly binds to this boundary, if at all, so it wouldn't gather there. Its site lies 1.8 Å from the plane."]}, "run_times": ["r²SCAN relaxation between two leads, in our DFT code, 2 runs (37 atoms): 53 to 72 s each on 16 vCPUs (AMD EPYC).", "r²SCAN relaxation of a bicrystal and its third vector, in our DFT code (120 atoms): 266 s on 32 vCPUs (Intel Xeon).", "r²SCAN relaxation of a bicrystal and its third vector, in our DFT code (120 atoms): 15 s on one H200.", "r²SCAN relaxation between two leads, in our DFT code, 2 runs (74 to 148 atoms): 111 to 241 s each on 32 vCPUs (AMD EPYC, Intel Xeon).", "r²SCAN transmission in our DFT code, 2 runs (106 to 212 atoms): 137 to 377 s each on one H100.", "PBEsol transmission in our DFT code, 2 runs (106 to 212 atoms): 128 to 444 s each on one H100.", "LAK transmission in our DFT code, 2 runs (106 to 212 atoms): 149 to 447 s each on one H100.", "r²SCAN transmission in our DFT code, 2 runs (53 atoms): 721 to 1,084 s each on 16 vCPUs (AMD EPYC).", "PBEsol transmission in our DFT code, 2 runs (53 atoms): 603 to 782 s each on 16 vCPUs (AMD EPYC).", "LAK transmission in our DFT code, 2 runs (53 atoms): 1,196 to 1,828 s each on 16 vCPUs (AMD EPYC).", "r²SCAN relaxation of a bicrystal and its third vector, in our DFT code, 4 runs (30 to 60 atoms): 35 to 122 s each on 16 vCPUs (AMD EPYC, Intel Xeon)."]}